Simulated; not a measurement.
{"formula": "ScGa2Ge", "space_group": "P4/mmm", "property": "electric field gradients and quadrupole couplings", "method": {"name": "r²SCAN", "program": "dft", "known_error": "In our tests on 74 crystals, 83 quadrupole couplings of various elements lay typically 10% from the measured ones, and within 25% four times in five, though small ones can be far off."}, "notes": ["The gradients are for atoms at rest. Vzz is the tensor's principal value of largest size. A coupling is the size of eQVzz/h, for the isotope's tabulated quadrupole moment Q (Stone, IAEA, INDC(NDS)-0833, 2021)."], "caution": "Some of these results are doubtful; see the notes after them.", "values": {"sites": {"Sc": {"Vzz_1e21_V_per_m2": 0.7, "asymmetry": 0.0, "isotope": "45Sc", "quadrupole_coupling_size_MHz": 3.71, "highest_NQR_line_MHz": 0.795}, "Ga": {"Vzz_1e21_V_per_m2": 4.66, "asymmetry": 0.65, "Vzz_axis": "at right angles to c", "isotope": "69Ga", "quadrupole_coupling_size_MHz": 19.3, "highest_NQR_line_MHz": 10.3}, "Ge": {"Vzz_1e21_V_per_m2": 14.4, "asymmetry": 0.0, "isotope": "73Ge", "quadrupole_coupling_size_MHz": 68.3, "highest_NQR_line_MHz": 11.4}}}, "structure": {"cell": {"a": 4.002, "c": 4.333}, "sites": [["Sc", "1a", 0, 0, 0], ["Ga", "2e", 0, 0.5, 0.5], ["Ge", "1c", 0.5, 0.5, 0]], "relaxed_in": "r²SCAN", "starting_structure": "a calculated one from the Alexandria database"}, "ground_state": {"method": "r²SCAN", "program": "dft", "energy_above_hull_meV_per_atom": 61, "magnetic_order": "none"}, "notes_on_the_results": {"notes": ["By Löwdin's projections, Ga's p orbital along the axis of Vzz holds 0.61 electrons, and the two across it 0.74 each on average. These counts move charge from anions to cations, so they compare only between sites with like neighbours, and to about 0.03 electron. In our tests an imbalance of under 0.2 electron followed the gradient poorly.", "At Sc and Ge, a coarser mesh of k-points may change the gradient by up to a quarter, or by 0.04 × 10²¹ V/m² where it is small."]}, "run_times": {"this_property": ["r²SCAN single point with electric field gradients (4 atoms, 14,112 k-points): 14 s on 16 vCPUs (AMD EPYC).", "r²SCAN single point with electric field gradients (4 atoms, 5,780 k-points): 14 s on 4 vCPUs (AMD EPYC).", "r²SCAN single point (4 atoms, 3,042 k-points): 20 s on 4 vCPUs (AMD EPYC).", "Together these used 6.0 vCPU-minutes."]}}